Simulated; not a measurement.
{"material": "amorphous SiO₂/largely crystalline HfO₂ with an oxide layer of 50% Mo and 50% Pm", "family": "dipole layers between amorphous silica and largely crystalline hafnia", "design": {"dopant": "Mo", "codopant": "Pm", "share": 50}, "added_cations_1e14_per_cm2": {"Mo": 3.63, "Pm": 3.63}, "method": "Learned potentials made this structure. NEP89 quenched the two films, and PET-MAD relaxed them, and then, with every mass set to 25 u, melted the middle of the stack at 5000 K, held it at 3200 K for 4.5 ps, cooled it to 1400 K in 9 ps and then to 100 K, and relaxed it. r²SCAN in our DFT code at 500 eV (PAW, Γ point, dipole correction) then relaxed it for up to 12 steps, towards 0.12 eV/Å. Atoms tagged 0 stayed where the potentials put them, and those tagged 2 moved as one body. The undoped stacks' and crystalline oxides' values were calculated beforehand in our DFT code, with the same PAW files. A threshold shift is the vacuum step of a blank, which is the same stack with a layer of HfO₂, less this stack's. The learned potential is poor for open 4f shells, so it melted La in place of Pm, and only the DFT relaxation tells the two apart. There Pm is trivalent, with its 4f electrons held in the core, so their levels are left out of the gap.", "check_against_measurements": "This method missed its check: for six elements, differences between mean shifts were 0.32 V off, where 0.25 was allowed and predicting no change gives 0.44. That supports a large change's direction, and not its size. The other quantities are unchecked. No measured shift was compared for Mo. No measured shift was compared for Pm.", "limits": "There is no silicon channel, gate metal or fixed charge, and the layer was put at the interface by hand. The potentials have no explicit long-range electrostatics. PET-MAD's energies favour large dipoles more than r²SCAN's do, so it probably exaggerates differences between layers. The slab's free faces can set its gap. The melt's height is fixed by an assumed volume for each oxide, which the added thickness mostly repeats.", "note": "This is one small glass. Its step scatters from glass to glass by 0.6 to 1.2 V, depending on the layer, so only the mean of many is a prediction. A state's shares are as our DFT code divides it among the atoms, and another division would give other shares.", "caution": "Some of these results are doubtful; see the notes after them.", "zero_of_the_shifts": "The blank only adds HfO₂ to HfO₂, which should shift nothing, yet its vacuum step lies 0.26 ± 0.05 V from that of the stack with no layer, for an unknown cause. So the zero of these shifts is unsure by about that much, and those from the blank were mostly more negative than the measured ones.", "threshold_shift_of_all_cells_V": {"mean": -0.366, "standard_error": 0.074, "cells": 124, "mean_from_the_stack_with_no_layer": -0.095}, "r2SCAN": {"vacuum_step_hafnia_less_silica_eV": -1.013, "slab_gap_eV": 2.62, "highest_filled_state_shares": {"O": 0.94, "Si": 0.0, "Hf": 0.06, "Pm": 0.0, "Mo": 0.0}, "lowest_empty_state_shares": {"O": 0.42, "Si": 0.01, "Hf": 0.01, "Pm": 0.01, "Mo": 0.55}, "threshold_shift_V": -0.914, "largest_force_left_eV_per_angstrom": 0.37, "dopants": {"Mo": {"effective_coordination_number": 3.85, "oxygen_bond_angstrom": 1.768, "share_of_its_oxygens_on_Si": 0.12, "share_of_its_oxygens_on_Hf": 0.38}, "Pm": {"effective_coordination_number": 5.69, "oxygen_bond_angstrom": 2.346, "share_of_its_oxygens_on_Si": 0.24, "share_of_its_oxygens_on_Hf": 0.52}}, "Si_O_Si_bridges": 45, "oxygens_on_one_Si": 6, "O_O_bonds": 0}, "structure_from_the_learned_potentials": {"cell_angstrom": [10.5, 10.5, 30.0], "elements": "O O O O Si O O Si Si Si O O Si O O O O Si Si O O O O O Si Si O Si O O O O O Si Si Si O Si Si Si Si O O O O O O Si O O O O O O O O O O Si Si Si O O Si O O Si O O O Si O O O O O Hf O O Hf O O O O Hf O O O O O O O Hf O Hf O Hf O O Hf O O Hf Hf Hf Hf O Hf Hf O O Hf O O Hf O O O O O O Hf Hf O Hf O O O O O Hf Hf Hf O O Hf O Hf O O Hf O O O O O O O Pm O O O O O Pm O Mo Pm O O O O O O Mo O Mo Mo O Pm", "tags": "10110100000110001001000101100101011111111000110110010101111011101001000121111222212212211111221112221112111221121212212121112112121222221221122211111111111111111111111111", "positions_angstrom": [[3.97, 6.87, 12.152], [8.428, 9.501, 7.437], [1.19, 2.726, 9.642], [0.388, 4.0, 11.934], [6.46, 1.243, 5.961], [0.51, 6.417, 13.062], [7.334, 5.438, 5.678], [0.918, 10.482, 6.475], [5.293, 10.36, 8.206], [8.407, 6.592, 6.136], [3.147, 2.494, 6.044], [8.627, 5.361, 12.53], [8.539, 9.27, 10.59], [2.041, 4.934, 6.014], [6.105, 4.55, 7.928], [6.341, 0.931, 7.553], [5.09, 10.447, 9.78], [0.314, 2.493, 8.288], [7.405, 8.448, 8.133], [1.657, 10.451, 10.203], [0.814, 1.424, 7.198], [8.409, 8.034, 5.306], [5.873, 8.886, 7.744], [4.791, 5.352, 10.076], [0.693, 5.272, 6.882], [5.075, 10.455, 11.378], [5.822, 1.328, 11.885], [3.574, 0.929, 6.089], [9.287, 2.164, 8.681], [5.16, 2.886, 9.964], [3.861, 0.274, 7.565], [3.58, 10.414, 11.99], [2.281, 0.068, 5.577], [0.949, 9.284, 9.313], [3.69, 5.526, 11.248], [10.213, 5.476, 12.024], [6.417, 6.71, 12.908], [1.184, 6.427, 9.706], [8.698, 1.707, 10.128], [7.094, 5.22, 13.076], [1.984, 0.131, 11.8], [7.872, 6.982, 7.628], [10.147, 10.115, 5.526], [5.003, 0.852, 5.291], [8.675, 8.882, 12.11], [1.698, 7.95, 9.825], [0.218, 3.897, 7.547], [6.203, 2.766, 11.223], [1.796, 1.776, 12.084], [9.927, 5.966, 6.111], [1.153, 6.205, 8.109], [5.735, 9.056, 11.873], [7.592, 0.254, 5.3], [1.108, 9.909, 12.934], [3.555, 4.084, 8.055], [7.659, 2.848, 10.563], [3.585, 4.205, 12.243], [6.266, 3.98, 12.344], [0.728, 2.626, 11.193], [6.264, 4.364, 6.296], [5.211, 7.815, 12.775], [9.937, 9.19, 9.792], [10.287, 6.096, 10.496], [4.898, 4.13, 8.968], [7.982, 0.287, 10.266], [6.743, 2.852, 5.846], [3.355, 4.049, 6.429], [2.279, 5.552, 10.499], [0.94, 9.397, 7.679], [4.732, 4.597, 5.74], [8.635, 9.6, 5.828], [7.5, 8.367, 9.735], [4.598, 9.586, 22.894], [8.517, 0.852, 20.928], [0.713, 7.77, 20.976], [8.582, 4.266, 21.101], [9.727, 4.189, 19.342], [7.366, 0.839, 24.653], [2.068, 9.584, 22.688], [0.826, 2.586, 24.276], [7.366, 7.842, 24.665], [7.73, 1.908, 16.052], [7.366, 4.334, 24.66], [4.923, 4.34, 24.702], [9.664, 0.906, 18.936], [4.923, 7.834, 24.705], [4.602, 2.588, 22.889], [3.332, 7.898, 20.987], [3.014, 0.886, 21.013], [0.897, 4.618, 20.368], [8.396, 2.652, 18.963], [10.355, 4.115, 17.405], [6.071, 2.586, 24.282], [9.845, 9.585, 22.897], [4.243, 0.865, 18.987], [4.481, 1.751, 14.243], [7.272, 2.535, 20.627], [4.924, 0.838, 24.705], [7.317, 6.094, 22.704], [6.07, 9.586, 24.286], [3.128, 5.926, 18.916], [6.355, 9.972, 15.63], [4.277, 10.471, 15.585], [0.821, 6.086, 24.278], [2.132, 2.767, 20.571], [1.807, 9.38, 20.486], [0.112, 9.809, 19.454], [3.483, 7.836, 23.173], [6.066, 6.087, 24.286], [3.353, 4.436, 21.075], [2.294, 0.384, 15.67], [8.73, 7.838, 23.187], [3.543, 2.859, 19.076], [7.316, 9.588, 22.7], [7.354, 6.006, 20.469], [4.6, 6.088, 22.886], [10.178, 4.34, 24.707], [9.387, 6.157, 15.491], [2.12, 7.839, 24.652], [5.845, 1.25, 20.192], [9.846, 6.09, 22.892], [1.944, 6.346, 20.62], [4.043, 7.733, 18.402], [4.909, 9.397, 19.12], [3.486, 4.337, 23.17], [0.875, 8.448, 15.687], [5.774, 4.352, 17.533], [2.073, 2.589, 22.688], [8.142, 7.744, 21.039], [2.12, 4.333, 24.645], [4.572, 4.622, 19.345], [3.488, 0.836, 23.171], [8.734, 4.338, 23.185], [10.179, 0.838, 24.705], [9.849, 2.59, 22.893], [0.825, 9.584, 24.278], [2.146, 3.049, 14.507], [8.736, 0.837, 23.182], [2.119, 0.834, 24.642], [6.104, 4.222, 20.531], [1.456, 9.666, 17.249], [2.07, 6.093, 22.692], [10.177, 7.834, 24.709], [7.322, 2.592, 22.699], [4.569, 8.454, 14.116], [3.502, 8.904, 16.677], [9.02, 10.183, 15.013], [9.889, 1.706, 11.239], [6.957, 9.52, 20.329], [1.617, 5.383, 15.652], [10.42, 0.621, 17.052], [6.926, 4.937, 14.681], [8.617, 5.764, 19.008], [4.758, 1.034, 17.1], [0.45, 1.199, 14.633], [7.101, 6.683, 16.723], [3.717, 3.322, 13.914], [9.622, 8.111, 13.96], [2.076, 8.204, 18.696], [4.49, 6.58, 16.548], [10.054, 3.479, 14.675], [7.95, 10.357, 18.067], [4.361, 4.591, 14.916], [0.432, 2.258, 19.684], [10.451, 4.807, 15.763], [2.398, 0.214, 18.711], [7.823, 0.237, 16.258], [5.964, 5.547, 16.234], [5.646, 6.589, 19.42], [2.621, 7.284, 14.829]]}, "structure_after_r2SCAN": {"cell_angstrom": [10.5, 10.5, 30.0], "elements": "O O O O Si O O Si Si Si O O Si O O O O Si Si O O O O O Si Si O Si O O O O O Si Si Si O Si Si Si Si O O O O O O Si O O O O O O O O O O Si Si Si O O Si O O Si O O O Si O O O O O Hf O O Hf O O O O Hf O O O O O O O Hf O Hf O Hf O O Hf O O Hf Hf Hf Hf O Hf Hf O O Hf O O Hf O O O O O O Hf Hf O Hf O O O O O Hf Hf Hf O O Hf O Hf O O Hf O O O O O O O Pm O O O O O Pm O Mo Pm O O O O O O Mo O Mo Mo O Pm", "tags": "10110100000110001001000101100101011111111000110110010101111011101001000121111222212212211111221112221112111221121212212121112112121222221221122211111111111111111111111111", "positions_angstrom": [[3.943, 6.984, 12.008], [8.428, 9.501, 7.437], [1.224, 2.693, 9.611], [0.282, 4.044, 11.76], [6.46, 1.243, 5.961], [0.308, 6.481, 12.716], [7.334, 5.438, 5.678], [0.918, 10.482, 6.475], [5.293, 10.36, 8.206], [8.407, 6.592, 6.136], [3.147, 2.494, 6.044], [8.472, 5.294, 12.157], [8.56, 9.302, 10.624], [2.041, 4.934, 6.014], [6.105, 4.55, 7.928], [6.341, 0.931, 7.553], [5.073, 10.477, 9.765], [0.314, 2.493, 8.288], [7.405, 8.448, 8.133], [1.757, 10.479, 10.171], [0.814, 1.424, 7.198], [8.409, 8.034, 5.306], [5.873, 8.886, 7.744], [4.751, 5.344, 10.07], [0.693, 5.272, 6.882], [5.129, 10.494, 11.354], [5.894, 1.333, 11.872], [3.574, 0.929, 6.089], [9.287, 2.164, 8.681], [5.169, 2.877, 9.948], [3.861, 0.274, 7.565], [3.646, 10.528, 12.009], [2.281, 0.068, 5.577], [0.958, 9.334, 9.318], [3.639, 5.588, 11.224], [10.036, 5.496, 11.752], [6.329, 6.693, 12.852], [1.144, 6.45, 9.677], [8.691, 1.705, 10.131], [7.072, 5.244, 12.922], [2.065, 0.235, 11.751], [7.872, 6.982, 7.628], [10.147, 10.115, 5.526], [5.003, 0.852, 5.291], [8.775, 8.888, 12.129], [1.631, 7.974, 9.854], [0.218, 3.897, 7.547], [6.213, 2.776, 11.208], [1.8, 1.866, 12.073], [9.927, 5.966, 6.111], [1.153, 6.205, 8.109], [5.777, 9.082, 11.8], [7.592, 0.254, 5.3], [1.17, 10.03, 12.881], [3.555, 4.084, 8.055], [7.677, 2.872, 10.572], [3.542, 4.337, 12.308], [6.172, 3.991, 12.319], [0.707, 2.651, 11.144], [6.264, 4.364, 6.296], [5.194, 7.844, 12.664], [9.95, 9.367, 9.795], [10.164, 6.067, 10.225], [4.898, 4.13, 8.968], [7.94, 0.303, 10.3], [6.743, 2.852, 5.846], [3.355, 4.049, 6.429], [2.223, 5.575, 10.487], [0.94, 9.397, 7.679], [4.732, 4.597, 5.74], [8.635, 9.6, 5.828], [7.558, 8.377, 9.733], [5.13, 9.949, 22.559], [9.065, 1.215, 20.576], [1.185, 8.143, 20.793], [9.148, 4.611, 20.746], [10.251, 4.548, 18.924], [7.899, 1.202, 24.319], [2.601, 9.947, 22.353], [1.359, 2.949, 23.941], [7.899, 8.205, 24.331], [7.936, 2.011, 15.634], [7.899, 4.698, 24.325], [5.456, 4.703, 24.368], [10.134, 1.269, 18.578], [5.456, 8.197, 24.37], [5.135, 2.951, 22.554], [3.867, 8.25, 20.608], [3.522, 1.254, 20.696], [1.399, 4.964, 19.989], [8.91, 3.017, 18.579], [10.957, 4.575, 17.0], [6.604, 2.95, 23.948], [10.378, 9.948, 22.562], [4.775, 1.168, 18.74], [4.746, 2.065, 14.158], [7.814, 2.919, 20.292], [5.457, 1.202, 24.37], [7.85, 6.458, 22.37], [6.603, 9.949, 23.951], [3.651, 6.213, 18.625], [6.643, 9.988, 15.277], [4.593, 10.611, 15.367], [1.354, 6.45, 23.944], [2.619, 3.114, 20.247], [2.237, 9.729, 20.223], [0.604, 10.138, 19.058], [4.016, 8.199, 22.839], [6.599, 6.45, 23.951], [3.836, 4.769, 20.765], [2.643, 0.449, 15.401], [9.263, 8.201, 22.852], [4.038, 3.153, 18.783], [7.849, 9.951, 22.366], [7.91, 6.367, 20.167], [5.133, 6.451, 22.551], [10.711, 4.703, 24.372], [9.665, 6.35, 15.111], [2.652, 8.202, 24.317], [6.398, 1.628, 19.887], [10.379, 6.453, 22.558], [2.371, 6.712, 20.26], [4.574, 8.101, 18.431], [5.577, 9.751, 18.96], [4.019, 4.7, 22.836], [1.336, 8.486, 15.686], [6.25, 4.461, 17.389], [2.606, 2.952, 22.353], [8.659, 8.121, 20.703], [2.652, 4.696, 24.31], [5.081, 4.916, 19.113], [4.021, 1.2, 22.836], [9.267, 4.702, 22.851], [10.712, 1.201, 24.37], [10.382, 2.953, 22.558], [1.358, 9.947, 23.943], [2.388, 3.093, 14.724], [9.269, 1.201, 22.848], [2.652, 1.197, 24.307], [6.636, 4.577, 20.294], [1.838, 9.853, 17.083], [2.603, 6.456, 22.357], [10.71, 8.198, 24.375], [7.854, 2.955, 22.364], [4.603, 8.53, 14.005], [3.956, 9.123, 16.638], [9.399, 10.295, 14.928], [9.915, 1.671, 11.204], [7.573, 9.947, 20.04], [1.851, 5.579, 14.736], [10.957, 0.958, 16.776], [7.19, 4.975, 14.526], [9.18, 6.143, 18.696], [5.23, 1.195, 16.824], [0.742, 1.36, 14.526], [7.718, 6.679, 16.603], [3.866, 3.578, 13.999], [10.229, 8.341, 13.758], [2.463, 8.351, 18.56], [5.149, 6.886, 16.554], [10.213, 3.534, 14.45], [8.384, 10.652, 17.775], [4.563, 4.886, 14.963], [0.954, 2.576, 19.304], [10.756, 5.012, 15.26], [2.998, 0.32, 18.483], [8.038, 0.362, 15.958], [6.463, 5.69, 16.122], [6.158, 6.896, 19.214], [3.224, 7.291, 15.3]]}, "notes_on_the_results": {"known_limit": "Where our DFT code holds a lanthanide's 4f shell in the core, it uses pslibrary's PAW files with an added f projector. That projector was set by agreement with VASP, so a repeat in VASP isn't wholly independent. "}, "run_times": ["melt and quench of 2 cells with the learned potential PET-MAD, 64 runs (170 atoms): 2,472 to 7,018 s each on 4 vCPUs (AMD EPYC, Intel Xeon).", "r²SCAN relaxation in our DFT code, 126 runs (170 atoms): 130 to 1,284 s each on 16 vCPUs (AMD EPYC, Intel Xeon).", "HSE06 single point in our DFT code, 4 runs (170 atoms): 498 to 1,972 s each on 16 vCPUs (AMD EPYC, Intel Xeon)."]}